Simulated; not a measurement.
{"formula": "BiIrSe", "space_group": "P2_13", "property": "Mössbauer parameters", "of": {"nucleus": "193Ir"}, "method": {"name": "r²SCAN", "program": "dft", "known_error": "These runs use's own PAW data, which differ from the ground state's."}, "notes": ["Spin–orbit coupling is left out, which can move the gradients at and beside Bi and Ir. In our tests it moved some heavy elements' by next to nothing, and Bi's in Bi₂Se₃ by over half.", "The remaining notes are on the crystal's structure and ground state.", "Without spin–orbit coupling, the gap in r²SCAN of a compound of Pb, Bi or Po can be far wider than the real one, as it is in PbTe and Bi₂Te₃.", "With spin–orbit coupling a gap in r²SCAN is usually too narrow, so it needn't be nearer the real one than the gap without."], "values": {"sites": {"Ir": {"isomer_shift_mm_per_s": -0.97, "quadrupole_splitting_mm_per_s": -0.72, "Vzz_1e21_V_per_m2": -4.64, "asymmetry": 0, "Vzz_axis": "along ⟨111⟩"}}}, "structure": {"cell": {"a": 6.345}, "sites": [["Bi", "4a", 0.3703, 0.3703, 0.3703], ["Ir", "4a", 0.0132, 0.0132, 0.0132], ["Se", "4a", 0.6208, 0.6208, 0.6208]], "relaxed_in": "r²SCAN", "starting_structure": "a calculated one from the Materials Project"}, "ground_state": {"method": "r²SCAN", "program": "dft", "energy_above_hull_meV_per_atom": 0, "magnetic_order": "none"}, "notes_on_the_results": {"notes": ["The parameters are for atoms at rest. Velocities are for the γ ray of 73 keV. The splitting has the sign of eQVzz, for the ground level's tabulated quadrupole moment Q of +751 mb (Stone, IAEA, INDC(NDS)-0833, 2021).", "By Löwdin's projections in the DFT code, Ir's d orbitals hold 8.12 electrons, and dxy + dx²−y² − (dxz + dyz)/2 − dz² is −0.12, with z along the axis of Vzz. These counts move charge from anions to cations, so they compare only between sites with like neighbours, and to about 0.03 electron. A positive imbalance makes Vzz more positive, but uneven p orbitals, which aren't counted, often outweigh it.", "The isomer shift is against Ir metal, from the density at the nucleus by a straight line that is fitted to the measured shifts of 7 sites. So few sites make the known error itself unsure, and five of them are complex ions, which we calculated in salts of our own choice."]}, "run_times": {"this_property": ["r²SCAN single point with electric field gradients (12 atoms, 250 k-points): 27 s on 4 vCPUs (Intel Xeon).", "r²SCAN single point (12 atoms, 250 k-points): 27 s on 4 vCPUs (AMD EPYC).", "Together these used 3.6 vCPU-minutes."]}}